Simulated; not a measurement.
{"formula": "K2Ti(IO3)6", "space_group": "R-3", "property": "effective masses", "method": {"name": "r²SCAN without spin–orbit coupling or phonons, as the bare bands' conductivity masses, averaged over each edge's carriers at 300 K", "program": "The DFT code and BoltzTraP2 26.3.1"}, "notes": ["A carrier's mass is the harmonic mean over directions.", "The distance to the next band is the least at one k-point, among the states within 0.1 eV of the edge.", "Spin–orbit coupling on its heavy atoms can change the masses markedly.", "Coordinates of k are in the reciprocal axes of the conventional cell.", "The remaining notes are on the crystal's structure and ground state.", "In a wide-gap oxide of Ti, V, Nb, Ta, Mo or W, the gap in r²SCAN is typically 0 to 15% below the measured edge of absorption, by our tests."], "caution": "Some of these results are doubtful; see the notes after them.", "values": {"electron_mass_mₑ": 3.7, "electron_masses_by_direction_mₑ": {"in the ab plane": 3.1, "along c": 5.8}, "electron_density_of_states_mass_mₑ": 6.2, "effective_density_of_conduction_states_at_300_K_per_cm3": 3.9e+20, "conduction_bottom_at": "zone-boundary point k = (0.5, 0.5, 0)", "distance_to_the_next_conduction_band_eV": 0.0, "hole_mass_mₑ": 7.2, "hole_masses_by_direction_mₑ": {"in the ab plane": 9.0, "along c": 5.1}, "hole_density_of_states_mass_mₑ": 6.9, "effective_density_of_valence_states_at_300_K_per_cm3": 4.6e+20, "valence_top_at": "Γ", "distance_to_the_next_valence_band_eV": 0.1}, "structure": {"cell": {"a": 11.293, "c": 11.373}, "sites": [["K", "6c", 0, 0, 0.3243], ["Ti", "3a", 0, 0, 0], ["I", "18f", 0.0152, 0.4014, 0.7768], ["O", "18f", 0.0513, 0.5737, 0.3601], ["O", "18f", 0.0688, 0.5448, 0.1186], ["O", "18f", 0.0637, 0.1578, 0.1044]], "relaxed_in": "r²SCAN", "starting_structure": "a measured one from the Crystallography Open Database"}, "ground_state": {"method": "r²SCAN", "program": "dft", "energy_above_hull_meV_per_atom": 0, "magnetic_order": "none"}, "notes_on_the_results": {"on_the_method": {"known_error": "We have no test on bands as narrow as its electrons' and holes', whose masses depend strongly on the functional, and whose real carriers often hop as small polarons."}}, "run_times": {"this_property": ["r²SCAN single point with band energies, 5 runs (27 atoms, 3×3×3 k-mesh): from 8 s (bands at 26 k-points) to 36 s (bands at 320 k-points) on 16 vCPUs (AMD EPYC), summing to 2.0 min.", "BoltzTraP2, band interpolation and Boltzmann transport (27 atoms, 8 bands, 282 irreducible k-points): 5 s on 4 vCPUs (AMD EPYC).", "Together these used 32 vCPU-minutes."]}}